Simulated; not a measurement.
{"formula": "TlLuTe2", "space_group": "R-3m", "property": "point defect", "of": {"defect": "Zr on Lu's site"}, "method": {"name": "DD-RSH-CAM supercell at one k-point, with the atoms held where r²SCAN+rVV10 left them after a search in PBEsol, and corrected for its size", "program": "VASP 6.6.1, with our DFT code for the band gap and the permittivities, our DFT code for the step to the valence-band top, and pydefect 0.10.1 for the correction", "known_error": "Seventeen donors' levels were 0.19 eV from measured ones on average, but the six deeper than 0.1 eV were 0.4 off and the worst 1.7. Any check of this hybrid's levels against measurement, here or in the notes, used r²SCAN's step from the supercell's highest filled level to the valence-band top. None was repeated with the hybrid's own step, which is used here. That step is calculated in our DFT code, and is taken to be the same in VASP."}, "notes": ["Charges from +1 to −1 were calculated, in a supercell of 48 atoms whose images lie 12.1 Å apart. There, at one mean-value k-point, away from Γ, VASP relaxed ten defect structures with PBEsol, and then, with r²SCAN+rVV10, the best at each charge that the defect held. A relaxation stops, often at its first step in the second functional, once it is predicted to gain under 4 meV more in the first or 8 meV in the second, and that gain is counted. One that runs out of steps may have up to 50 meV left. The size correction (after Kumagai and Oba) uses a static permittivity of 19 to 23 by axis.", "Where Zr has a partly filled d or f shell, its levels are less sure, since its structures and spins come from semilocal functionals, and a hybrid too can misplace such a shell.", "Each charge's spin was chosen at a k-point that splits degenerate levels, and in PBEsol unless another came close there, so a higher one may be the true one. Only the nearest neighbours are listed, so longer bonds may be left out.", "The remaining notes are on the crystal's structure and ground state.", "Without spin–orbit coupling, a narrow gap in r²SCAN+rVV10 of a compound of Sb, Te, Hg or Tl can be too wide as well as too narrow.", "With spin–orbit coupling a gap in r²SCAN+rVV10 is usually too narrow, so it needn't be nearer the real one than the gap without."], "values": {"host_band_gap_eV": 1.0, "stable_charges": [1, 0, -1], "transition_levels": [{"charges": "+1/0", "above_valence_band_eV": 0.22, "below_conduction_band_eV": 0.77}, {"charges": "0/-1", "above_valence_band_eV": 0.73, "below_conduction_band_eV": 0.27}]}, "structure": {"cell": {"a": 4.336, "c": 24.289}, "sites": [["Tl", "3a", 0, 0, 0], ["Lu", "3b", 0, 0, 0.5], ["Te", "6c", 0, 0, 0.2369]], "relaxed_in": "r²SCAN+rVV10", "starting_structure": "a calculated one from the Materials Project"}, "ground_state": {"method": "r²SCAN+rVV10", "program": "our DFT code", "energy_above_hull_meV_per_atom": 0, "magnetic_order": "none"}, "notes_on_the_results": {"notes": ["VASP then ran DD-RSH-CAM on four of the defect's structures and on the perfect cell, with the atoms held. Those are the states that were stable in r²SCAN or might become so, with any other spin that lay lowest in PBEsol but that neither of the two could hold, and the hybrid hasn't tested any other charge. The valence-band top is the perfect cell's highest level, moved by DD-RSH-CAM's own step from its k-point to the true top, and the gap of 1.0 eV is DD-RSH-CAM's by our DFT code. These values leave out spin–orbit coupling, which narrows the ground state's gap by 0.14 eV. The step from the perfect cell's highest filled level to the valence-band top is 0.88 eV, by two DD-RSH-CAM runs in our DFT code on r²SCAN+rVV10's structures: the perfect supercell at its one k-point, and the crystal's own cell on a k-mesh. Having only one k-point shifts that level, usually downwards through the exact exchange, and counting the step from it cancels that error. DD-RSH-CAM's share of exact exchange falls from 100% at short range to 11% at long range, which is the inverse of the crystal's electronic permittivity, and is half way between at 0.4 Å.", "As the Fermi level rises through the gap, the defect's charge goes from +1 to 0, then −1. (+1/0) lies 0.22 eV above the valence-band top and 0.77 eV below the conduction-band bottom. (0/−1) lies 0.73 eV above the valence-band top and 0.27 eV below the conduction-band bottom.", "Counting from the valence-band top, the study from r²SCAN+rVV10's energies, in HSE06's gap of 1.0 eV, has (+1/0) at 0.22 eV; (0/−1) at 0.61 eV. That puts (+1/0) 0.75 eV and (0/−1) 0.35 eV below HSE06's conduction-band bottom.", "At a charge of +1, it has 6 Te at 2.94 Å, where Lu had 6 Te at 3.03 Å. At a charge of 0, with one unpaired electron and 84% of the atoms' spin on one Zr, it has 6 Te at 2.97 Å, where Lu had 6 Te at 3.03 Å. At a charge of −1, with two unpaired electrons and 76% of the atoms' spin on one Zr, it has 6 Te at 3.02 Å, where Lu had 6 Te at 3.03 Å."]}, "run_times": {"this_property": ["Our DFT code, r²SCAN DFPT permittivity and Born charges with their ground state (4 atoms, 108 k-points, 500-point k-mesh for the density and further k-points of its own for the field's response): 81 s on 4 vCPUs (Intel Xeon Platinum 8488C).", "Our DFT code, RPA@r²SCAN dielectric matrix at one q-point with its ground state (4 atoms, 4 k-points, 1,183 empty bands, 150 eV screening cutoff): 12 s on 16 vCPUs (Intel Xeon).", "Our DFT code, DD-RSH-CAM single point (4 atoms, 108 k-points): 18 s on 16 vCPUs (Intel Xeon).", "Our DFT code, DD-RSH-CAM's screened stand-in single point with band energies (4 atoms, 108 k-points, bands at 3 k-points): 44 s on 16 vCPUs (Intel Xeon).", "Our DFT code, r²SCAN single point, 2 runs (4 atoms): 6 s (81 k-points) and 7 s (338 k-points) on 4 vCPUs.", "Our DFT code, r²SCAN single point with band energies, 2 runs (4 atoms, 196 k-points): 7 s (bands at 14 k-points) and 10 s (bands at 99 k-points) on 4 vCPUs.", "Our DFT code, HSE06 single point with band energies (4 atoms, 108 k-points, bands at 3 k-points): 43 s on 16 vCPUs (Intel Xeon).", "Our DFT code, r²SCAN single point with band energies (4 atoms, 196 k-points, bands at 4 k-points): 11 s on 4 vCPUs (Intel Xeon).", "Our DFT code, r²SCAN DFPT Γ-point phonons, permittivity and Born charges with their ground state (4 atoms, 108 k-points, 256-point k-mesh for the density and further k-points of its own for the field's response): 3.2 min on 4 vCPUs (Intel Xeon).", "pydefect, finite-size charge corrections, 17 runs: 2 to 4 s each on 4 vCPUs (AMD EPYC), summing to 39 s.", "Our DFT code, DD-RSH-CAM single point of the perfect supercell for the step to the valence-band top (48 atoms, 1 k-point): 27 s on 16 vCPUs (Intel Xeon).", "Our DFT code, DD-RSH-CAM single point with band edges for the step to the valence-band top (4 atoms, 147 k-points): 10 s on 16 vCPUs (Intel Xeon).", "Its runs, timed or not, include those on the perfect crystal, and the semilocal search for the defect's structures."]}}